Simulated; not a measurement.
{"formula": "Ba2As2S5", "space_group": "Pca2_1", "property": "electric field gradients and quadrupole couplings", "method": {"name": "r²SCAN+rVV10", "program": "dft", "known_error": "In our tests on 74 crystals, 83 quadrupole couplings of various elements lay typically 10% from the measured ones, and within 25% four times in five, though small ones can be far off."}, "notes": ["The gradients are for atoms at rest. Vzz is the tensor's principal value of largest size. A coupling is the size of eQVzz/h, for the isotope's tabulated quadrupole moment Q (Stone, IAEA, INDC(NDS)-0833, 2021). A site's number counts its element's sites in the structure's order.", "The remaining notes are on the crystal's structure and ground state.", "The gap in r²SCAN+rVV10 is typically 20 to 30% too narrow, by our tests."], "caution": "Some of these results are doubtful; see the notes after them.", "structure": {"cell": {"a": 17.268, "b": 9.254, "c": 11.926}, "sites": [["Ba", "4a", 0.0734, 0.0032, 0], ["Ba", "4a", 0.0751, 0.5061, 0.0117], ["Ba", "4a", 0.1756, 0.5007, 0.346], ["Ba", "4a", 0.1777, 0.9878, 0.3533], ["As", "4a", 0.0062, 0.7211, 0.274], ["As", "4a", 0.1269, 0.1415, 0.66], ["As", "4a", 0.13, 0.7728, 0.7016], ["As", "4a", 0.2403, 0.2731, 0.0832], ["S", "4a", 0.0042, 0.5171, 0.7626], ["S", "4a", 0.0385, 0.9518, 0.7289], ["S", "4a", 0.052, 0.7482, 0.4505], ["S", "4a", 0.0734, 0.2093, 0.4968], ["S", "4a", 0.1168, 0.7615, 0.1789], ["S", "4a", 0.1317, 0.2359, 0.1785], ["S", "4a", 0.1811, 0.7553, 0.8738], ["S", "4a", 0.1968, 0.2462, 0.9045], ["S", "4a", 0.2124, 0.9464, 0.6192], ["S", "4a", 0.2427, 0.508, 0.5968]], "relaxed_in": "r²SCAN+rVV10", "starting_structure": "a measured one from the Crystallography Open Database"}, "values": {"sites": {"Ba1": {"Vzz_1e21_V_per_m2": -3.68, "asymmetry": 0.81, "isotope": "137Ba", "quadrupole_coupling_size_MHz": 21.0, "highest_NQR_line_MHz": 11.6}, "Ba2": {"Vzz_1e21_V_per_m2": 6.84, "asymmetry": 0.69, "isotope": "137Ba", "quadrupole_coupling_size_MHz": 39.0, "highest_NQR_line_MHz": 21.0}, "Ba3": {"Vzz_1e21_V_per_m2": -5.09, "asymmetry": 0.78, "isotope": "137Ba", "quadrupole_coupling_size_MHz": 29.0, "highest_NQR_line_MHz": 15.9}, "Ba4": {"Vzz_1e21_V_per_m2": 4.79, "asymmetry": 0.74, "isotope": "137Ba", "quadrupole_coupling_size_MHz": 27.3, "highest_NQR_line_MHz": 14.9}, "As1": {"Vzz_1e21_V_per_m2": -16.0, "asymmetry": 0.19, "Vzz_axis": "at 56° to its shortest bond (to S)", "isotope": "75As", "quadrupole_coupling_size_MHz": 120, "highest_NQR_line_MHz": 60.6}, "As2": {"Vzz_1e21_V_per_m2": -13.4, "asymmetry": 0.45, "Vzz_axis": "at 34° to its shortest bond (to S)", "isotope": "75As", "quadrupole_coupling_size_MHz": 100, "highest_NQR_line_MHz": 51.9}, "As3": {"Vzz_1e21_V_per_m2": -16.7, "asymmetry": 0.41, "Vzz_axis": "at 45° to its shortest bond (to S)", "isotope": "75As", "quadrupole_coupling_size_MHz": 126, "highest_NQR_line_MHz": 64.6}, "As4": {"Vzz_1e21_V_per_m2": -14.4, "asymmetry": 0.29, "Vzz_axis": "at 58° to its shortest bond (to S)", "isotope": "75As", "quadrupole_coupling_size_MHz": 108, "highest_NQR_line_MHz": 55.0}, "S1": {"Vzz_1e21_V_per_m2": 17.3, "asymmetry": 0.07, "isotope": "33S", "quadrupole_coupling_size_MHz": 29.0, "highest_NQR_line_MHz": 14.5}, "S2": {"Vzz_1e21_V_per_m2": -13.8, "asymmetry": 0.7, "isotope": "33S", "quadrupole_coupling_size_MHz": 23.2, "highest_NQR_line_MHz": 12.5}, "S3": {"Vzz_1e21_V_per_m2": 16.8, "asymmetry": 0.01, "isotope": "33S", "quadrupole_coupling_size_MHz": 28.1, "highest_NQR_line_MHz": 14.1}, "S4": {"Vzz_1e21_V_per_m2": 17.2, "asymmetry": 0.05, "isotope": "33S", "quadrupole_coupling_size_MHz": 28.8, "highest_NQR_line_MHz": 14.4}, "S5": {"Vzz_1e21_V_per_m2": 16.4, "asymmetry": 0.02, "isotope": "33S", "quadrupole_coupling_size_MHz": 27.5, "highest_NQR_line_MHz": 13.8}, "S6": {"Vzz_1e21_V_per_m2": 17.2, "asymmetry": 0.03, "isotope": "33S", "quadrupole_coupling_size_MHz": 28.8, "highest_NQR_line_MHz": 14.4}, "S7": {"Vzz_1e21_V_per_m2": 15.4, "asymmetry": 0.09, "isotope": "33S", "quadrupole_coupling_size_MHz": 25.8, "highest_NQR_line_MHz": 12.9}, "S8": {"Vzz_1e21_V_per_m2": 17.1, "asymmetry": 0.06, "isotope": "33S", "quadrupole_coupling_size_MHz": 28.8, "highest_NQR_line_MHz": 14.4}, "S9": {"Vzz_1e21_V_per_m2": -14.3, "asymmetry": 0.57, "isotope": "33S", "quadrupole_coupling_size_MHz": 23.9, "highest_NQR_line_MHz": 12.6}, "S10": {"Vzz_1e21_V_per_m2": 18.1, "asymmetry": 0.09, "isotope": "33S", "quadrupole_coupling_size_MHz": 30.4, "highest_NQR_line_MHz": 15.2}}}, "ground_state": {"method": "r²SCAN+rVV10", "program": "dft", "energy_above_hull_meV_per_atom": 0, "magnetic_order": "none"}, "notes_on_the_results": {"notes": ["By Löwdin's projections, As1's p orbital along the axis of Vzz holds 1.12 electrons, and the two across it 0.85 each on average; As3's p orbital along the axis of Vzz holds 1.06 electrons, and the two across it 0.81 each on average; As4's p orbital along the axis of Vzz holds 1.10 electrons, and the two across it 0.87 each on average. These counts move charge from anions to cations, so they compare only between sites with like neighbours, and to about 0.03 electron. In our tests such counts followed large changes of a gradient, but not always those of about 10%.", "Where the asymmetry is near 1, Vzz's sign and axis say little."]}, "run_times": {"this_property": ["r²SCAN+rVV10 single point with electric field gradients (72 atoms, 24 k-points): 2.1 min on 16 vCPUs (AMD EPYC).", "r²SCAN+rVV10 single point (72 atoms, 24 k-points): 2.8 min on 16 vCPUs (AMD EPYC).", "Together these used 78 vCPU-minutes."]}}